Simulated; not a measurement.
{"material": "amorphous SiO₂/largely crystalline HfO₂ with an oxide layer of 50% Mg and 50% U", "family": "dipole layers between amorphous silica and largely crystalline hafnia", "design": {"dopant": "U", "codopant": "Mg", "share": 50}, "added_cations_1e14_per_cm2": {"Mg": 3.63, "U": 3.63}, "method": "Learned potentials made this structure. NEP89 quenched the two films, and PET-MAD relaxed them, and then, with every mass set to 25 u, melted the middle of the stack at 5000 K, held it at 3200 K for 4.5 ps, cooled it to 1400 K in 9 ps and then to 100 K, and relaxed it. r²SCAN at 500 eV (PAW, Γ point, dipole correction) then relaxed it for up to 12 steps, towards 0.12 eV/Å. Atoms tagged 0 stayed where the potentials put them, and those tagged 2 moved as one body. The undoped stacks' and crystalline oxides' values were calculated beforehand in the DFT code, with the same PAW files. A threshold shift is the vacuum step of a blank, which is the same stack with a layer of HfO₂, less this stack's.", "check_against_measurements": "This method missed its check: for six elements, differences between mean shifts were 0.32 V off, where 0.25 was allowed and predicting no change gives 0.44. That supports a large change's direction, and not its size. The other quantities are unchecked. No measured shift was compared for U.", "limits": "There is no silicon channel, gate metal or fixed charge, and the layer was put at the interface by hand. The potentials have no explicit long-range electrostatics. PET-MAD's energies favour large dipoles more than r²SCAN's do, so it probably exaggerates differences between layers. The slab's free faces can set its gap. The melt's height is fixed by an assumed volume for each oxide, which the added thickness mostly repeats.", "note": "This is one small glass. Its step scatters from glass to glass by 0.6 to 1.2 V, depending on the layer, so only the mean of many is a prediction. A state's shares are as the DFT code divides it among the atoms, and another division would give other shares.", "zero_of_the_shifts": "The blank only adds HfO₂ to HfO₂, which should shift nothing, yet its vacuum step lies 0.26 ± 0.05 V from that of the stack with no layer, for an unknown cause. So the zero of these shifts is unsure by about that much, and those from the blank were mostly more negative than the measured ones.", "threshold_shift_of_all_cells_V": {"mean": -0.366, "standard_error": 0.068, "cells": 126, "mean_from_the_stack_with_no_layer": -0.092}, "r2SCAN": {"vacuum_step_hafnia_less_silica_eV": -2.005, "slab_gap_eV": 0.729, "highest_filled_state_shares": {"Si": 0.04, "O": 0.95, "Hf": 0.0, "U": 0.0, "Mg": 0.01}, "lowest_empty_state_shares": {"Si": 0.0, "O": 0.08, "Hf": 0.0, "U": 0.91, "Mg": 0.0}, "threshold_shift_V": 0.477, "largest_force_left_eV_per_angstrom": 0.117, "dopants": {"Mg": {"effective_coordination_number": 4.01, "oxygen_bond_angstrom": 1.983, "share_of_its_oxygens_on_Si": 0.6, "share_of_its_oxygens_on_Hf": 0.4}, "U": {"effective_coordination_number": 3.9, "oxygen_bond_angstrom": 1.984, "share_of_its_oxygens_on_Si": 0.33, "share_of_its_oxygens_on_Hf": 0.56}}, "Si_O_Si_bridges": 36, "oxygens_on_one_Si": 24, "O_O_bonds": 0}, "structure_from_the_learned_potentials": {"cell_angstrom": [10.5, 10.5, 29.0], "elements": "Si O O O O O O O O O Si O Si O O Si Si Si O O O O Si O O O O O Si O O Si O O O Si Si O O O O O O O O Si O Si O O Si Si Si O Si Si Si Si O O Si O O Si O O O Si O O Si O O O Hf Hf Hf O O Hf Hf O O O O Hf O O O Hf O O Hf O O O Hf O O Hf Hf Hf O Hf O O O O Hf O Hf O O O Hf Hf O O O O Hf O Hf O Hf O O O O Hf O O O O O O O Hf O O O O Hf Hf O O O O O O O O O U O O O Mg Mg U U U O O Mg Mg O O", "tags": "101111111000101100001001001001001111110001001000101111111000110011000111211211111111222211121212121221211221222221112122212122121222112111211222111111111111111111111111", "positions_angstrom": [[5.02, 6.405, 14.79], [1.604, 3.578, 8.506], [9.003, 1.896, 9.307], [0.681, 0.447, 9.784], [4.367, 3.324, 11.833], [8.438, 9.904, 9.851], [3.419, 6.828, 14.832], [6.255, 4.449, 9.579], [1.503, 4.165, 18.206], [5.848, 6.997, 8.868], [1.526, 3.075, 6.972], [8.261, 9.441, 5.241], [7.113, 3.263, 16.8], [1.726, 1.472, 6.907], [8.649, 4.354, 11.242], [9.198, 5.705, 10.554], [8.939, 3.014, 5.888], [4.393, 4.19, 6.914], [9.164, 0.213, 7.364], [5.529, 4.785, 5.856], [4.338, 1.252, 10.227], [5.599, 0.946, 6.07], [9.341, 0.075, 5.747], [1.264, 7.752, 18.231], [7.541, 5.536, 7.426], [2.897, 3.779, 6.309], [0.039, 5.379, 16.323], [0.413, 10.182, 5.485], [8.28, 0.438, 8.685], [2.252, 4.773, 10.675], [4.138, 5.215, 8.147], [7.196, 8.347, 5.874], [10.416, 5.251, 9.558], [5.322, 9.471, 10.829], [9.724, 6.628, 11.741], [0.334, 7.81, 11.802], [1.392, 9.525, 9.395], [7.222, 9.59, 13.051], [1.435, 9.415, 7.725], [3.192, 10.084, 5.837], [8.231, 4.339, 5.184], [6.723, 1.973, 11.26], [5.116, 2.912, 7.61], [6.744, 0.899, 8.4], [8.311, 6.686, 9.648], [7.1, 5.345, 5.866], [7.702, 2.66, 6.911], [7.386, 6.855, 8.37], [2.89, 9.564, 9.952], [7.171, 6.848, 5.186], [1.057, 4.177, 9.847], [5.187, 5.582, 9.389], [10.201, 1.552, 10.403], [9.434, 4.496, 18.929], [4.359, 10.188, 9.718], [5.174, 1.889, 11.48], [2.721, 3.795, 17.117], [1.708, 10.411, 6.468], [7.702, 8.119, 7.403], [9.097, 1.572, 5.096], [9.923, 3.992, 15.682], [2.916, 4.798, 13.124], [4.488, 10.1, 8.066], [6.295, 1.896, 7.208], [0.719, 8.321, 10.273], [5.838, 2.766, 15.912], [5.653, 8.899, 5.891], [4.717, 10.113, 6.457], [10.487, 3.394, 6.398], [0.5, 2.949, 10.771], [3.533, 4.747, 11.617], [4.466, 5.832, 10.869], [4.714, 6.027, 23.904], [5.7, 7.31, 13.652], [2.794, 4.33, 19.891], [6.153, 9.53, 22.377], [5.322, 6.054, 18.271], [2.853, 1.939, 14.396], [1.081, 7.682, 15.215], [10.269, 2.63, 18.743], [2.553, 7.847, 19.723], [3.916, 4.503, 17.962], [2.781, 9.994, 16.761], [6.675, 5.94, 20.056], [2.272, 6.029, 23.853], [0.902, 2.53, 22.372], [9.965, 9.529, 23.904], [5.038, 0.78, 22.086], [6.362, 9.619, 20.322], [7.38, 0.837, 19.643], [2.858, 2.215, 16.96], [10.287, 7.78, 22.089], [1.322, 0.894, 16.328], [5.039, 7.778, 22.091], [8.9, 7.725, 15.302], [10.288, 4.28, 22.088], [2.71, 8.862, 15.037], [2.272, 2.53, 23.845], [4.845, 9.237, 15.443], [8.818, 4.278, 23.481], [6.156, 2.529, 22.382], [7.607, 4.013, 19.75], [9.965, 6.029, 23.904], [7.655, 8.068, 19.766], [3.851, 7.684, 17.86], [5.038, 4.278, 22.09], [2.314, 0.777, 21.89], [2.621, 4.439, 15.642], [0.904, 6.03, 22.378], [2.272, 9.533, 23.851], [3.566, 4.277, 23.478], [7.523, 2.532, 23.86], [7.566, 4.275, 21.897], [1.089, 2.65, 20.291], [0.149, 6.072, 18.307], [1.567, 5.902, 14.379], [7.566, 0.784, 21.897], [7.87, 2.279, 17.9], [7.565, 7.779, 21.896], [4.713, 9.528, 23.901], [3.566, 0.777, 23.476], [6.335, 2.548, 20.27], [6.152, 6.028, 22.38], [3.638, 9.719, 19.44], [3.567, 7.778, 23.479], [7.523, 9.532, 23.851], [5.982, 0.359, 17.973], [2.316, 4.281, 21.892], [8.706, 9.823, 19.37], [8.818, 7.778, 23.48], [9.966, 2.528, 23.901], [10.287, 0.778, 22.086], [8.902, 2.23, 20.101], [1.306, 10.261, 14.644], [4.714, 2.526, 23.904], [0.039, 2.667, 16.495], [6.667, 4.446, 17.915], [2.454, 0.881, 19.837], [7.523, 6.03, 23.853], [3.863, 6.124, 19.892], [9.214, 7.278, 18.83], [2.316, 7.779, 21.895], [0.903, 9.529, 22.376], [8.819, 0.779, 23.48], [5.566, 6.321, 16.28], [1.463, 7.054, 12.696], [10.453, 4.15, 14.131], [6.346, 7.905, 18.274], [5.232, 4.784, 14.268], [3.489, 9.179, 13.128], [0.966, 0.935, 18.431], [9.54, 1.354, 11.849], [4.971, 1.158, 12.953], [4.212, 3.126, 14.382], [1.215, 9.471, 20.279], [9.268, 0.515, 14.454], [10.071, 9.026, 12.563], [9.705, 3.241, 12.504], [8.59, 10.142, 11.742], [4.821, 9.396, 17.604], [9.686, 9.28, 14.834], [5.369, 9.358, 13.025], [1.236, 5.982, 20.161], [10.29, 10.041, 16.758], [10.467, 9.343, 18.618], [7.531, 3.209, 10.106], [3.574, 2.494, 19.859], [8.299, 3.856, 15.817]]}, "structure_after_r2SCAN": {"cell_angstrom": [10.5, 10.5, 29.0], "elements": "Si O O O O O O O O O Si O Si O O Si Si Si O O O O Si O O O O O Si O O Si O O O Si Si O O O O O O O O Si O Si O O Si Si Si O Si Si Si Si O O Si O O Si O O O Si O O Si O O O Hf Hf Hf O O Hf Hf O O O O Hf O O O Hf O O Hf O O O Hf O O Hf Hf Hf O Hf O O O O Hf O Hf O O O Hf Hf O O O O Hf O Hf O Hf O O O O Hf O O O O O O O Hf O O O O Hf Hf O O O O O O O O O U O O O Mg Mg U U U O O Mg Mg O O", "tags": "101111111000101100001001001001001111110001001000101111111000110011000111211211111111222211121212121221211221222221112122212122121222112111211222111111111111111111111111", "positions_angstrom": [[4.981, 6.605, 14.543], [1.604, 3.578, 8.506], [9.007, 1.896, 9.284], [0.732, 0.495, 9.757], [4.227, 3.442, 11.736], [8.413, 9.871, 9.814], [3.406, 7.079, 14.598], [6.216, 4.46, 9.619], [1.524, 4.498, 17.95], [5.848, 6.997, 8.868], [1.526, 3.075, 6.972], [8.261, 9.441, 5.241], [7.086, 3.58, 16.545], [1.726, 1.472, 6.907], [8.61, 4.364, 11.24], [9.161, 5.707, 10.542], [8.939, 3.014, 5.888], [4.393, 4.19, 6.914], [9.164, 0.213, 7.364], [5.529, 4.785, 5.856], [4.215, 1.303, 10.211], [5.599, 0.946, 6.07], [9.341, 0.075, 5.747], [1.287, 8.102, 17.948], [7.541, 5.536, 7.426], [2.897, 3.779, 6.309], [0.013, 5.677, 16.057], [0.413, 10.182, 5.485], [8.28, 0.438, 8.685], [2.126, 4.961, 10.589], [4.138, 5.215, 8.147], [7.196, 8.347, 5.874], [10.286, 5.213, 9.455], [5.365, 9.618, 10.824], [9.793, 6.606, 11.703], [0.278, 7.9, 11.711], [1.399, 9.551, 9.367], [7.279, 9.881, 13.166], [1.435, 9.415, 7.725], [3.192, 10.084, 5.837], [8.231, 4.339, 5.184], [6.614, 2.004, 11.202], [5.116, 2.912, 7.61], [6.744, 0.899, 8.4], [8.267, 6.72, 9.686], [7.1, 5.345, 5.866], [7.702, 2.66, 6.911], [7.386, 6.855, 8.37], [2.894, 9.541, 9.955], [7.171, 6.848, 5.186], [0.988, 4.224, 9.79], [5.172, 5.603, 9.375], [10.23, 1.584, 10.361], [9.433, 4.862, 18.623], [4.327, 10.238, 9.7], [5.059, 2.021, 11.409], [2.766, 4.124, 16.909], [1.708, 10.411, 6.468], [7.702, 8.119, 7.403], [9.097, 1.572, 5.096], [9.892, 4.281, 15.446], [2.816, 4.946, 13.011], [4.488, 10.1, 8.066], [6.295, 1.896, 7.208], [0.645, 8.367, 10.184], [5.798, 3.067, 15.678], [5.653, 8.899, 5.891], [4.717, 10.113, 6.457], [10.487, 3.394, 6.398], [0.502, 2.991, 10.749], [3.418, 4.885, 11.51], [4.406, 5.93, 10.807], [4.681, 6.428, 23.622], [5.714, 7.537, 13.451], [2.796, 4.739, 19.642], [6.12, 9.931, 22.095], [5.345, 6.403, 18.0], [2.601, 2.282, 14.152], [1.052, 7.94, 15.08], [10.29, 2.992, 18.473], [2.535, 8.228, 19.456], [3.938, 4.861, 17.746], [2.831, 10.356, 16.482], [6.681, 6.339, 19.768], [2.24, 6.43, 23.571], [0.87, 2.93, 22.09], [9.932, 9.93, 23.622], [5.005, 1.181, 21.804], [6.323, 10.003, 20.017], [7.362, 1.228, 19.354], [2.966, 2.562, 16.638], [10.254, 8.18, 21.807], [1.336, 1.239, 16.0], [5.006, 8.179, 21.808], [8.836, 8.179, 15.382], [10.256, 4.681, 21.806], [2.652, 9.088, 14.848], [2.24, 2.93, 23.563], [4.895, 9.52, 15.233], [8.786, 4.678, 23.199], [6.123, 2.93, 22.1], [7.627, 4.391, 19.489], [9.932, 6.429, 23.622], [7.639, 8.458, 19.488], [3.862, 8.053, 17.584], [5.005, 4.679, 21.808], [2.281, 1.178, 21.608], [2.646, 4.759, 15.443], [0.871, 6.431, 22.096], [2.24, 9.934, 23.568], [3.533, 4.678, 23.196], [7.49, 2.933, 23.578], [7.533, 4.675, 21.615], [1.077, 3.03, 20.03], [0.134, 6.448, 18.022], [1.507, 6.153, 14.227], [7.533, 1.185, 21.615], [7.841, 2.579, 17.616], [7.532, 8.18, 21.614], [4.68, 9.929, 23.619], [3.534, 1.178, 23.194], [6.328, 2.943, 19.988], [6.12, 6.429, 22.098], [3.615, 10.096, 19.173], [3.534, 8.178, 23.197], [7.49, 9.933, 23.568], [5.934, 0.752, 17.673], [2.283, 4.681, 21.609], [8.678, 10.214, 19.077], [8.785, 8.179, 23.198], [9.934, 2.928, 23.619], [10.254, 1.179, 21.804], [8.889, 2.622, 19.822], [1.323, 10.497, 14.388], [4.681, 2.927, 23.622], [0.033, 2.993, 16.274], [6.669, 4.773, 17.656], [2.454, 1.287, 19.568], [7.49, 6.431, 23.57], [3.859, 6.533, 19.63], [9.25, 7.676, 18.628], [2.283, 8.179, 21.613], [0.87, 9.93, 22.094], [8.786, 1.179, 23.198], [5.554, 6.579, 16.025], [1.502, 7.304, 12.579], [10.461, 4.369, 13.925], [6.364, 8.275, 17.96], [5.143, 4.999, 14.029], [3.536, 9.399, 12.976], [1.049, 1.368, 18.124], [9.522, 1.376, 11.775], [4.871, 1.41, 12.966], [4.101, 3.322, 14.237], [1.186, 9.857, 19.994], [9.407, 0.957, 14.367], [9.958, 9.082, 12.474], [9.696, 3.247, 12.464], [8.52, 10.217, 11.652], [4.826, 9.757, 17.377], [9.596, 9.654, 14.692], [5.406, 9.597, 12.989], [1.215, 6.357, 19.872], [10.37, 10.381, 16.55], [10.443, 9.659, 18.377], [7.518, 3.217, 10.08], [3.562, 2.894, 19.59], [8.268, 4.161, 15.556]]}, "run_times": ["melt and quench of 2 cells with the learned potential PET-MAD, 64 runs (168 atoms): 2,465 to 4,937 s each on 4 vCPUs (AMD EPYC, Intel Xeon).", "r²SCAN relaxation, 128 runs (168 atoms): 427 to 2,432 s each on 16 vCPUs (AMD EPYC, Intel Xeon).", "HSE06 single point, 4 runs (168 atoms): 837 to 1,033 s each on 16 vCPUs (AMD EPYC)."]}